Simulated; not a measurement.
{"formula": "KPuTiO5", "space_group": "C2/c", "property": "refractive index and optical absorption", "method": {"name": "r²SCAN by independent particles, moved to HSE06's gap, without excitons, local fields, phonons or spin–orbit coupling", "program": "dft", "known_error": "We have no test on magnets, and in our tests on 54 other crystals with direct gaps over 1.2 eV, it missed the refractive index measured below the gap by 3% on average."}, "notes": ["Spin–orbit coupling, which is left out, splits a partly filled f shell, and may change the gap and this spectrum markedly.", "The onsets share the error of HSE06's gap. We have no test on such magnets, and in our tests on four magnetic dioxides of actinides HSE06 missed the measured gap by 0.3 eV on average.", "Coordinates of k are in the reciprocal axes of the conventional cell.", "The remaining notes are on the crystal's structure and ground state.", "A partly filled 5f shell has several states in r²SCAN, and a calculation can end in one that is up to 0.1 eV per atom above the lowest, with another gap and another ranking of the magnetic orders.", "r²SCAN puts the filled 5f levels of plutonium too high and the empty ones too low, so the real gap may be much wider than r²SCAN's, as it was by 1.5 to 2 eV in our tests of three dioxides.", "r²SCAN can choose the wrong magnetic order, or give one to a crystal that really has none."], "caution": "Some of these results are doubtful; see the notes after them.", "values": {"refractive_index_at_long_wavelengths": 2.04, "electronic_permittivity": 4.15, "refractive_index_at_589_nm": 2.14, "refractive_index_at_589_nm_by_polarisation": {"nearly perpendicular to the bc plane": 2.01, "along b": 2.09, "at 6° from c": 2.3}, "birefringence_at_long_wavelengths": 0.201, "birefringence_at_589_nm": 0.289, "abbe_number": null, "onset_of_direct_absorption_at_1_per_μm_eV": 2.68, "onset_above_band_gap_eV": 0.17, "onset_of_direct_absorption_at_10_per_μm_eV": 3.38, "direct_absorption_at_589_nm_per_μm": 0, "efficiency_of_an_ideal_solar_cell_0.5_μm_thick_by_direct_absorption_percent": 8.6}, "structure": {"cell": {"a": 7.384, "b": 9.747, "c": 7.863, "beta": 114.86}, "sites": [["K", "4e", 0, 0.334, 0.25], ["Pu", "4a", 0, 0, 0], ["Ti", "4e", 0, 0.6877, 0.25], ["O", "4e", 0, 0.0674, 0.25], ["O", "8f", 0.0914, 0.2025, 0.6131], ["O", "8f", 0.1949, 0.4263, 0.9021]], "relaxed_in": "r²SCAN", "starting_structure": "a calculated one from the Alexandria database"}, "ground_state": {"method": "r²SCAN", "program": "dft", "energy_above_hull_meV_per_atom": 76, "magnetic_order": "ferromagnetic", "kind_of_order_is_decided_in_this_method": false}, "notes_on_the_results": {"notes": ["Every transition is moved up by 1.45 eV, which makes the least direct gap 2.51 eV, as in HSE06. That is also its band gap.", "The transition across r²SCAN's least direct gap, at the zone-boundary point k = (0, 1, 0), is forbidden or nearly so: its Kane energy 2|p|²/m is under 0.01 eV. No transition at that point up to 3.0 eV higher has a mean Kane energy of 1 eV.", "Some polarisation reaches 1 per μm at 2.65 eV, and at 2.87 eV all of them do, a spread of 0.22 eV. The first polarisation lies along c and the last perpendicular to the bc plane, 89° apart.", "Up to 10 eV, the mean ε₂, smoothed by 0.1 eV, has peaks of 1.8 at 3.6 eV, 3.8 at 5.8 eV, 6.3 at 7.1 eV and 4.2 at 8.1 eV.", "The mean index rises by 0.1162 from 656 to 486 nm, for an Abbe number of 9.8, which doesn't count, since the crystal absorbs at or near those wavelengths.", "Sunlight (AM1.5G) offers 6.1 mA/cm² above the band gap of 2.51 eV, of which a film 500 nm thick on a mirror, with no reflection at its front, absorbs 4.3. With only the radiative loss of a perfect absorber with that gap, a film's efficiency would be 8.6%. That is as uncertain as the absorption near the edge.", "The shift exceeds the gap that it corrects, so the strength of the absorption near the edge is uncertain. Where that absorption is strong, the index is uncertain too, even at long wavelengths. In a magnet one shift for all transitions is crude, and those within an ion's own shell, which colour many such crystals, are missing. With Pu, spin–orbit coupling could lower the edge by anything from almost nothing to about 1.2 eV, and no value from this spectrum is corrected for that. If p, d or f levels of Pu form a band edge, spin–orbit coupling mixes them, which can brighten a weak or forbidden transition, though not one that parity forbids, and can shrink the spread between polarisations. r²SCAN misplaces the f levels of Pu, so the transitions from or to them are unreliable.", "The remaining notes are on the crystal's structure and ground state.", "The ground state's moments on plutonium are the spins alone, without the orbital moments that spin–orbit coupling brings. The real moments on plutonium, and their order, may be quite different, or they may vanish.", "The magnetic order is undecided, since the lowest states are too close to rank with confidence.", "The gap depends on the order: in r²SCAN and on the same k-points, another state, with opposed spins and no net moment, has a gap that is 0.08 eV wider."]}, "run_times": {"this_property": ["HSE06 single point with band energies, 2 runs (16 atoms, 30 k-points, bands at 4 k-points, spin-polarised): 8.3 to 17 min each on 16 vCPUs (Intel Xeon).", "PBEsol+U single point, 2 runs (16 atoms, 12 k-points, spin-polarised): 14 to 40 s each on 4 vCPUs (Intel Xeon).", "PBEsol+U search for the lowest filling of the orbitals (16 atoms, 12 k-points, spin-polarised, light settings): 3.5 min on 4 vCPUs (Intel Xeon).", "r²SCAN single point with independent-particle optics, 2 runs (16 atoms, 180 k-points, spin-polarised): 4.0 min (1 k-point for the optics, 56 empty bands) and 16 min (87 empty bands, k·p interpolation between the k-points) on 16 vCPUs (Intel Xeon).", "Together these used 12 vCPU-hours."]}}